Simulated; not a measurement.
{"formula": "Cu2FeGaO4", "space_group": "P-3m1", "property": "altermagnetism and spin splitting", "method": {"name": "r²SCAN+U (U = 2.5 eV on Fe)", "program": "dft", "known_error": "Its classing of a given order agreed with a second analysis for all 137 antiferromagnets in our tests, so it is as sure as the calculated order and structure."}, "notes": ["These values belong to the calculated collinear order, which may well not be the real one, and another order would have others.", "The remaining notes are on the crystal's structure and ground state.", "r²SCAN binds monovalent Cu in oxides too weakly against divalent Cu and the metal, by about 0.1 eV for each Cu atom in our test against measurement. So it makes Cu₂O unstable against CuO and Cu, though the real one is stable.", "In our tests on oxides, the gap in r²SCAN with a U missed measured ones by 0.5 eV on average, and was about as often too wide as too narrow.", "r²SCAN+U can choose the wrong magnetic order, or give one to a crystal that really has none."], "structure": {"cell": {"a": 3, "c": 11.439}, "sites": [["Cu", "2d", "1/3", "2/3", 0.2511], ["Fe", "1a", 0, 0, 0], ["Ga", "1b", 0, 0, 0.5], ["O", "2d", "1/3", "2/3", 0.0915], ["O", "2d", "1/3", "2/3", 0.4129]], "relaxed_in": "r²SCAN+U (U = 2.5 eV on Fe)", "starting_structure": "a calculated one from the Open Quantum Materials Database"}, "values": {"is_altermagnet": false, "largest_spin_moment_within_a_sphere_μB": 3.98}, "ground_state": {"method": "r²SCAN+U", "program": "dft", "energy_above_hull_meV_per_atom": 9, "magnetic_order": "antiferromagnetic"}, "notes_on_the_results": {"notes": ["In the calculated order, spins are opposed in 1/3 of the Fe–Fe pairs at 3.00 Å. The real crystal's pattern can be another.", "It isn't an altermagnet, since a translation takes one spin's atoms to the other's, which makes the two spins' bands the same at every k-point. None of the orders that were searched is one."]}}